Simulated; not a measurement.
{"formula": "Rb2PdSe2", "space_group": "Immm", "property": "relaxed structure and formation energy", "method": {"name": "r²SCAN+rVV10", "program": "dft", "known_error": "On compounds with a large volume per atom in our tests, it missed measured formation enthalpies by 0.06 eV per atom and volumes by 1.7% on average. Its competing phases and elements may have used any of our builds. Put on one zero, their energies agreed within 0.13 meV per atom in nine of ten, but about one magnetic run in fifty ended in another state."}, "notes": ["A learned potential took the relaxation's first steps, and DFT finished it. No distortion of lower symmetry was looked for, except any that an order of spins or orbitals brings, so the crystal may be unstable against one.", "The hull is built from a list of measured and predicted phases of these elements, in the same method. Most of those were relaxed by a learned potential and then loosely by DFT, which in a few left the potential's cell as it was.", "In our tests the cohesive energies of 22 transition metals missed by 0.4 eV per atom on average, and a compound carries its elements' errors in proportion.", "The formation energy is relative to bcc Rb, fcc Pd (ferromagnetic in r²SCAN+rVV10, unlike the real metal; the moments lower that metal by about 10 meV per Pd atom) and trigonal Se.", "The gap in r²SCAN+rVV10 is typically 20 to 30% too narrow, by our tests."], "caution": "Some of these results are doubtful; see the notes after them.", "structure": {"cell": {"a": 3.786, "b": 7.589, "c": 10.032}, "sites": [["Rb", "4i", 0, 0, 0.3054], ["Pd", "2b", 0, 0.5, 0.5], ["Se", "4g", 0, 0.2147, 0]], "relaxed_in": "r²SCAN+rVV10", "before_relaxation": {"source": "a calculated one from the Materials Project", "space_group": "Immm", "cell": {"a": 3.806, "b": 7.663, "c": 10.165}, "sites": [["Rb", "4i", 0, 0, 0.306], ["Pd", "2b", 0, 0.5, 0.5], ["Se", "4g", 0, 0.2128, 0]]}}, "values": {"formation_energy_eV_per_atom": -1.047, "energy_above_hull_meV_per_atom": 0, "cohesive_energy_eV_per_atom": 3.35, "band_gap_eV": 1.12, "gap_is_direct": false, "least_direct_gap_eV": 1.62, "density_g_per_cm3": 5.02, "volume_Å3_per_atom": 28.83, "magnetic_order": "none", "dimensions_of_bonding": 3, "is_polar": false, "nearest_neighbours_Å": {"Pd–Se": 2.5, "Rb–Se": 3.47}, "neighbours": {"Rb": "6 Se (2 at 3.47 and 4 at 3.48 Å)", "Pd": "4 Se at 2.50 Å [PdSe₄ square, angles 81 to 99°]", "Se": "2 Pd at 2.50 Å (99° apart) and 6 Rb (2 at 3.47 and 4 at 3.48 Å)"}, "shortest_distances_of_other_pairs_Å": {"Rb–Pd": 3.6, "Rb–Rb": 3.79, "Pd–Pd": 3.79}, "lowest_mixture_of_other_formulas": [{"formula": "Rb2Pd3Se4", "space_group": "Fddd", "share_of_atoms": 0.6, "formation_energy_eV_per_atom": -0.813, "structure_is_from": "the Materials Project"}, {"formula": "Rb2Se", "space_group": "Pnma", "share_of_atoms": 0.4, "formation_energy_eV_per_atom": -1.264, "structure_is_by_analogy": true}], "energy_above_that_mixture_meV_per_atom": -53}, "notes_on_the_results": {"notes": ["Through its 4 Se, Pd shares edges with 2 Pd. That count leaves out Rb.", "The Rb₂Se in the mixture lies 3 meV per atom below a measured form, which is in space group Fm-3m (COD 1535077).", "Learned potentials relaxed some other structures of this formula and put them higher, and DFT didn't calculate them, so one may still be lower. The nearest is in space group Cmc2_1, and is estimated to lie about 30 meV per atom higher.", "The relaxed crystal is itself among the listed phases, one from the Materials Project, and the Materials Project or the COD lists a sample in its space group.", "No moments survive from a start with parallel spins.", "The band gap is indirect, from Γ to a point near k = (0.26, 0.52, 0.04). The least direct gap lies at the zone-boundary point k = (0.5, 0.5, 0.5). Here k is in the reciprocal axes of the conventional cell."]}, "run_times": {"relaxation_and_ground_state": ["r²SCAN+rVV10 single point, 2 runs (5 atoms): 6 s (72 k-points, spin-polarised) and 10 s (288 k-points) on 4 vCPUs (AMD EPYC).", "r²SCAN+rVV10 relaxation (5 atoms, 72 k-points, 5 steps): 8 s on 4 vCPUs (AMD EPYC).", "r²SCAN+rVV10 single point with band energies, 4 runs (5 atoms, 72 k-points): from 4 s (bands at 15 k-points) to 10 s (bands at 78 k-points) on 4 vCPUs (AMD EPYC), summing to 25 s.", "Together these used 3.3 vCPU-minutes."]}}